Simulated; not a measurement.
{"formula": "CoVTe2", "space_group": "P2_1/c", "property": "altermagnetism and spin splitting", "method": {"name": "r²SCAN+rVV10", "program": "dft", "known_error": "Its classing of a given order agreed with a second analysis for all 137 antiferromagnets in our tests, so it is as sure as the calculated order and structure."}, "notes": ["The values leave out spin–orbit coupling.", "The remaining notes are on the crystal's structure and ground state.", "r²SCAN+rVV10 can give a metal moments that are too large, or that the real one lacks, and can choose the wrong order.", "r²SCAN puts the magnetic metals Cr, Fe and Co too low in energy beside many of their compounds, so this crystal's energy above the hull may be too high."], "structure": {"cell": {"a": 8.13, "b": 6.304, "c": 7.93, "beta": 116.7}, "sites": [["Co", "4e", 0.113, 0.1347, 0.0569], ["V", "4e", 0.0193, 0.5286, 0.809], ["Te", "4e", 0.2175, 0.7362, 0.1397], ["Te", "4e", 0.3048, 0.2473, 0.3982]], "relaxed_in": "r²SCAN+rVV10", "starting_structure": "a calculated one from the Open Quantum Materials Database"}, "values": {"is_altermagnet": false, "largest_spin_moment_within_a_sphere_μB": 1.84, "best_other_order_less_best_altermagnet_meV_per_magnetic_atom": -58}, "ground_state": {"method": "r²SCAN+rVV10", "program": "dft", "energy_above_hull_meV_per_atom": 99, "magnetic_order": "antiferromagnetic"}, "notes_on_the_results": {"notes": ["In the calculated order, spins are parallel out to 2.36 Å, and opposed in all of the Co–V pairs at 2.65 Å and in all at 2.69 Å. The real crystal's pattern can be another.", "It isn't an altermagnet, since a translation takes one spin's atoms to the other's, which makes the two spins' bands the same at every k-point. Of the orders that were searched, the best altermagnet lies 58 meV per Co or V atom higher. That compares the best order of each sort on the structure and k-points of the search's rougher runs, and so leaves out what each gains by relaxing."]}}